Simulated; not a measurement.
{"formula": "CaPt7Bi2P2", "space_group": "I4/mmm", "property": "relaxed structure and formation energy", "method": {"name": "r²SCAN", "program": "dft", "known_error": "On compounds other than oxides and halides in our tests, it missed measured formation enthalpies by 0.06 eV per atom and volumes by 1.6% on average. Its competing phases and elements may have used any of our builds. Put on one zero, their energies agreed within 0.13 meV per atom in nine of ten, but about one magnetic run in fifty ended in another state."}, "notes": ["A learned potential took the relaxation's first steps, and DFT finished it. No distortion of lower symmetry was looked for, except any that an order of spins or orbitals brings, so the crystal may be unstable against one.", "The values with spin–orbit coupling rest on a further run, with no atom moved. All the others leave it out. In our tests on four compounds of Pb, formation energies lay 0.12 eV per atom below measured enthalpies on average without the coupling, and 0.03 below with it.", "The hull is built from a list of measured and predicted phases of these elements, in the same method. Most of those were relaxed by a learned potential and then loosely by DFT, which in a few left the potential's cell as it was.", "In our tests the cohesive energies of 22 transition metals missed by 0.4 eV per atom on average, and a compound carries its elements' errors in proportion.", "Without spin–orbit coupling, which lowers free atoms of Tl, Pb, Bi and Po, the cohesive energy is too high.", "The states at the Fermi level are averaged over about 0.1 eV.", "A label such as Pt1 counts that element's sites, in the structure's order.", "Our list of phases has no other structure of this formula, so none was compared."], "values": {"formation_energy_eV_per_atom": -0.582, "energy_above_hull_meV_per_atom": 43, "cohesive_energy_eV_per_atom": 5.01, "band_gap_eV": 0.0, "states_at_fermi_level_per_eV_per_atom": 0.44, "unenhanced_sommerfeld_coefficient_mJ_per_K2_per_mol_of_atoms": 1.03, "density_g_per_cm3": 13.42, "volume_Å3_per_atom": 19.45, "magnetic_order": "none", "formation_energy_with_spin_orbit_eV_per_atom": -0.52, "band_gap_with_spin_orbit_eV": 0.0, "states_at_fermi_level_with_spin_orbit_per_eV_per_atom": 0.49, "dimensions_of_bonding": 3, "is_polar": false, "nearest_neighbours_Å": {"Pt–P": 2.28, "Ca–Pt": 2.82, "Pt–Bi": 2.83}, "neighbours": {"Ca": "12 Pt (4 at 2.82 and 8 at 2.96 Å) [cuboctahedron]", "Pt1": "4 Ca at 2.82 Å and 8 Pt at 2.96 Å [cuboctahedron]", "Pt2": "1 P at 2.28 Å and 5 Bi (1 at 2.83 and 4 at 2.86 Å)", "Pt3": "2 P at 2.34 Å (117° apart), 6 Pt (4 at 2.82 and 2 at 2.96 Å) and 2 Ca at 2.96 Å", "Bi": "5 Pt (1 at 2.83 and 4 at 2.86 Å) [square pyramid]", "P": "5 Pt (1 at 2.28 and 4 at 2.34 Å) [distorted PPt₅ square pyramid]"}, "shortest_distances_of_other_pairs_Å": {"Bi–Bi": 3.67, "Ca–Ca": 3.99}, "lowest_mixture_of_other_formulas": [{"formula": "CaPt6P2", "space_group": "Pa-3", "share_of_atoms": 0.45, "formation_energy_eV_per_atom": -0.737, "structure_is_by_analogy": true}, {"formula": "PtBi", "space_group": "P6_3/mmc", "share_of_atoms": 0.333, "formation_energy_eV_per_atom": -0.277, "structure_is_from": "the Materials Project"}, {"formula": "CaPt3P", "space_group": "P4/nmm", "share_of_atoms": 0.167, "formation_energy_eV_per_atom": -0.967, "structure_is_by_analogy": true}, {"formula": "PtP2", "space_group": "Pa-3", "share_of_atoms": 0.05, "formation_energy_eV_per_atom": -0.794, "structure_is_from": "the Materials Project"}], "energy_above_that_mixture_meV_per_atom": 43}, "structure": {"cell": {"a": 3.987, "c": 29.361}, "sites": [["Ca", "2a", 0, 0, 0], ["Pt", "2b", 0, 0, 0.5], ["Pt", "4e", 0, 0, 0.3062], ["Pt", "8g", 0, 0.5, 0.0745], ["Bi", "4e", 0, 0, 0.2099], ["P", "4e", 0, 0, 0.3838]], "relaxed_in": "r²SCAN", "before_relaxation": {"source": "a calculated one from the Alexandria database", "space_group": "I4/mmm", "cell": {"a": 4.015, "c": 29.646}, "sites": [["Ca", "2a", 0, 0, 0], ["Pt", "2b", 0, 0, 0.5], ["Pt", "4e", 0, 0, 0.3065], ["Pt", "8g", 0, 0.5, 0.0743], ["Bi", "4e", 0, 0, 0.2101], ["P", "4e", 0, 0, 0.384]]}}, "notes_on_the_results": {"notes": ["The formation energy is relative to fcc Ca, fcc Pt, rhombohedral Bi and black P (measured enthalpies usually start from red P or else from white P, which lies higher).", "No lower state came from starting with parallel spins."]}, "run_times": {"relaxation_and_ground_state": ["The learned potential PET-MAD, first guess at the structure, which DFT may not use (12 atoms): 11 s on 4 vCPUs (AMD EPYC).", "r²SCAN single point, 5 runs (12 atoms): from 15 s (243 k-points, light settings) to 41 s (400 k-points) on 4 vCPUs (Intel Xeon), summing to 2.3 min.", "r²SCAN relaxation (12 atoms, 200 k-points, 6 steps): 10 s on 16 vCPUs (AMD EPYC).", "r²SCAN single point with band energies (12 atoms, 200 k-points, bands at 119 k-points): 10 s on 16 vCPUs (AMD EPYC).", "r²SCAN single point with density of states (12 atoms, 81 k-points, 648-point k-mesh for the density of states): 51 s on 4 vCPUs (Intel Xeon).", "r²SCAN+SOC single point with density of states (12 atoms, 81 k-points, 648-point k-mesh for the density of states): 28 s on 16 vCPUs (Intel Xeon).", "Together these used 26 vCPU-minutes."]}}